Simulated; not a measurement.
{"title": "Selective deposition: a molecule's loss from a full layer of AcOH [acetic acid] on Cu₂O(100) with 5.6 bridging OH per nm² (a model of copper's native oxide), by H₂ [hydrogen]", "notation": "A star marks what is bound to the surface. Where an atom or a bond is called the face's, it may be the layer's.", "scope": "Only a few sorts of loss were searched, and “the by-product” is whatever leaves the layer. No other isomer of what leaves was searched.", "series": [{"series": "Selective deposition: a molecule's loss from a layer of AcOH [acetic acid] on each surface, by H₂ [hydrogen]", "what_changes": "the surface"}, {"series": "Selective deposition: a molecule's loss from a layer of each inhibitor on Cu₂O(100) with 5.6 bridging OH per nm² (a model of copper's native oxide), by H₂ [hydrogen]", "what_changes": "the inhibitor"}, {"series": "Selective deposition: a molecule's loss from a layer of AcOH [acetic acid] on Cu₂O(100) with 5.6 bridging OH per nm² (a model of copper's native oxide), by each co-reactant", "what_changes": "the co-reactant"}], "method": {"slab": "The slab was cut from the bulk crystal, with 4 planes of Cu, and an H on each outer O of both sides, so that every Cu is Cu(I) with two bonds. The whole slab was relaxed, and its lower half then held. Three anneals of 1.5 ps from 550 K in r²SCAN+rVV10 found no lower form. It carries a layer of C₂H₃O₂ from AcOH, held by O–Cu bonds, in place of some of the face's OH (AcOH + OH* → C₂H₃O₂* + H₂O), with 8 in the cell, or 5.6 per nm². Learned potentials proposed that packing, and it's full by our own criterion. For each sort of loss up to three molecules were tried, from the half that the potential finds better held (or the nearest pairs, for a disulfide), and the easiest is given. A weaker one may go sooner, and the last ones later. For this record DFT relaxed all but the 56 held atoms of the slab's 160 (Cu₆₄C₁₆H₃₂O₄₈), in a periodic cell of 11.96 by 11.96 Å at 90° (1.43 nm²) that is 27.5 Å high.", "dft": "Plane-wave PAW DFT, with a cutoff of 540 eV (around which the plane waves fade out), the Γ point alone, Gaussian smearing of 0.01 eV and a dipole correction. Each gas is one molecule in a box, at the same cutoff. Structures were converged on r²SCAN+rVV10's own forces, to 0.03 eV/Å unless a doubt says otherwise, by our optimiser, in which a learned potential only chooses the next point. Each energy is then a single point with a search for lower electronic states, magnetic ones included. The values in HSE06-D3(BJ), optB88-vdW and rev-vdW-DF2 are such single points on r²SCAN+rVV10's structures, and not those methods' own minima or saddles. ωB97M-V was run only where r²SCAN+rVV10 gives the slab a gap of over 1.2 eV in all the states concerned.", "search_for_poses": "The bound state is the lowest unreacted one that the searches for reactions met, so only places near the reacting sites were tried.", "search_for_reactions": "The sorts of reaction were chosen by rule, from the molecule's groups and the face's sites. Each was searched with the potential PET-MAD (PET-MAD-S 1.6, learned from r²SCAN without spin), with D3(BJ) added, from many docked starts at a few sites of each kind, by climbing from half-made bonds and by driving them. DFT followed the likeliest paths of the likeliest sorts, going by their tops and by how firmly their products are held. A product is its own path's, and a lower one may lie at another site. A saddle has a negative curvature in DFT, and was followed down on both sides. No barrier was searched for between the gas, the bound state and a path's own start. A lower path, or another reaction altogether, may exist.", "warnings": "The optimiser's points go through the program's interface for dynamics, which can warn of a trajectory's energy whenever the search jumps to an unrelated structure. A real change of electronic state at a given structure shows against its single point, and is then listed as a doubt.", "states": "All of these are r²SCAN+rVV10's, unless a key names another method. An atom's number is its place in the cell, and a bonded neighbour is any atom within about 1.3 times the sum of the covalent radii, which at a saddle can be a mere contact. Energies count from the surface before the step, with any arriving gas far away. An imaginary wavenumber is from DFT's curvature along a direction that the optimiser's model gave, so its size is a lower limit. A slab's gap and edges are those of the whole thin slab at its k-points, surface states and underside included, so they aren't the material's own. Where a molecule has no bound empty level, its LUMO is a state of its box. The dipole is the whole cell's, and is positive where its positive end is on top. Lists of vibrations hold the other atoms still, and so can give a smaller imaginary one. Positions are those of the molecule and the atoms that hold it, with the vacuum along +z."}, "known_errors": ["This method's transition states missed our check against measurements: r²SCAN+rVV10 put 18 of 19, mostly of small molecules on silicon and metals, lower against the gas than experiments do, and was off by 0.38 eV on average (76% of their mean size, or 3.7 decades in a rate at 250 °C), and rev-vdW-DF2 by 0.30 eV (59%). A second check judged r²SCAN+rVV10's mean errors by pass marks that we fixed beforehand. Its measurements are mostly of small molecules, and its desorptions mostly of weakly bound ones, near 200 K. The 55 free-energy barriers to desorption from metals were 22% off, mostly too high, which passes, but is no better than guessing one value for all (rev-vdW-DF2 was 30% off, mostly too low, and misses). Without Au and Ag r²SCAN+rVV10's error is 32%, which would miss. The 31 on bare oxides and graphite were 18% off, which passes (rev-vdW-DF2 was 29% off, and misses). The 20 prefactors of desorption were 1.5 decades off, mostly too high, which only just passes, but is no better than guessing one value for all. The 16 free-energy barriers to a first reaction on metals were 26% off, mostly too low, which misses (rev-vdW-DF2 was 26% off, mostly too low, and misses). The 14 free-energy barriers to a layer's decomposition on metals were 51% off, mostly too high, which misses, and is no better than guessing one value for all (rev-vdW-DF2 was 50% off, and misses). The worst was four times too high, in a perfect layer that left its fragments no free site, and 3 more layers gave no value. The 10 chances that a precursor reacts at a collision were 4.2 decades off, too high in 8, which misses, and is no better than guessing one value for all (rev-vdW-DF2 was 4.0 decades off, too high in 8, and misses). About half of those references are our estimates from the dose that saturates a face, whereas the calculation is for its best site. The 12 chances that H₂ or CH₄ reacts at a collision with a metal were 1.6 decades off, too high in 12, which passes (rev-vdW-DF2 was 1.0 decades off, too high in 10, and passes). The 43 full layers' densities were 27% off, which misses. On metals the outcome was right for 42 of 43 molecules that react on heating, and 18 of 27 that leave whole, which misses. Another 5 of its slowest cases hadn't ended. No rate was checked for a precursor of Mo, Ru or Hf, on a native oxide, or for any precursor on a layer.", "Outside the rates, energies are electronic ones, extrapolated to no smearing, with no zero-point, thermal or entropy terms and no spin–orbit coupling. They hold for this slab and coverage, and the slab's size wasn't varied for this case.", "The layer is one small, perfect patch, and its neighbours' rearranging adds noise to every energy. A molecule beside a gap, a step or an earlier loss may go much sooner. One that has made further bonds to the face or to its neighbours, which this layer leaves out, may go much later.", "These are calculated steps on ideal slabs, and no forecast of whether or where a film grows, even where the methods agree. A rule that we built on such steps called 22 of 50 published cases of selective deposition rightly (44%), where always saying “no selectivity” gets 25."], "doubts": ["A real native oxide is disordered, can have Cu(II) at its top, and has the metal beneath it. This slab has none of those, and no Cu that lacks a bond."], "binding": {"reference": "The binding counts from another form of the surface, 0.06 eV below the prepared one in r²SCAN+rVV10, which was met in this search, so that the surface's own rearrangement isn't taken for binding. “The surface alone” below is that form, whose levels and dipole can differ from the prepared one's.", "value": {"quantity": "adsorption energy, which is negative where it binds. With its sign turned it's the barrier to desorption, if none lies in the way of adsorption", "eV": {"r²SCAN+rVV10": -0.05, "HSE06-D3(BJ)": -0.04, "optB88-vdW": -0.06, "rev-vdW-DF2": -0.04}, "agreement": "The slab's 4 methods with dispersion agree on the sign, and span 0.02 eV, about a value near zero."}, "held_by": "no bond or hydrogen bond, going by distances", "shortest_distances_Å": {"its H to the face's O": 2.66}, "states": {"the surface alone": {"bonded_neighbours_Å": {"O122": "C120 1.22", "H144": "C140 1.09"}, "bader_charges_e": {"O122": -1.25, "H144": 0.09}, "gap_eV": {"r²SCAN+rVV10": 0.93, "HSE06-D3(BJ)": 2.06}, "band_edges_from_the_vacuum_eV": {"r²SCAN+rVV10": {"highest_filled": -4.34, "lowest_empty": -3.41}, "HSE06-D3(BJ)": {"highest_filled": -5.16, "lowest_empty": -3.1}}, "dipole_e_Å": -0.17}, "the free molecule": {"bonded_neighbours_Å": {"H161": "H162 0.74", "H162": "H161 0.74"}, "bader_charges_e": {"H161": 0.0, "H162": 0.0}, "homo_lumo_gap_eV": {"r²SCAN+rVV10": 10.91, "HSE06-D3(BJ)": 11.49}}, "the bound molecule": {"bonded_neighbours_Å": {"O122": "C120 1.22", "H144": "C140 1.09", "H161": "H162 0.74", "H162": "H161 0.74"}, "bader_charges_e": {"O122": -1.25, "H144": 0.08, "H161": -0.03, "H162": 0.03, "sum over the atoms from the gas": 0.0}, "gap_eV": {"r²SCAN+rVV10": 0.93, "HSE06-D3(BJ)": 2.05}, "dipole_e_Å": -0.19}}, "vibrations": {"method": "r²SCAN+rVV10, harmonic, with imaginary wavenumbers written as negative", "moving_atoms": "H2", "zero_point_energy_less_the_reactants_eV": 0.06, "wavenumbers_per_cm": [4390, 311, 223, 169, 162, 99]}, "positions_Å": "C120 2.68 -5.77 16.06; O122 2.60 -4.62 16.46; C140 -0.64 -4.02 17.08; H144 0.41 -4.30 17.18; H161 1.69 -2.51 18.94; H162 1.98 -2.86 18.35"}, "reactions": [{"sort": "the group's replacement by the co-reactant", "equation": "C₂H₃O₂* + H₂ → AcOH + H*", "reacting_bonds": {"where_the_path's_search_began": "at a Cu atom bonded to one Cu and two O, for the first molecule that was tried", "bonds_to_form": ["H162–O142", "H161–Cu86"], "bonds_to_break": ["H161–H162"], "bonds_free_to_break_or_stay": ["O143–Cu86", "O143–Cu94"]}, "outcome": "One saddle was found on the path.", "doubts": ["Some of these results are doubtful; see the notes after them."], "reference": "Its energies count from another form of the surface, 0.06 eV below the prepared one in r²SCAN+rVV10.", "values": [{"quantity": "barrier, from the bound molecule to the highest saddle", "eV": {"r²SCAN+rVV10": 0.74, "HSE06-D3(BJ)": 0.78, "optB88-vdW": 0.92, "rev-vdW-DF2": 0.85}, "agreement": "The slab's 4 methods with dispersion span 0.18 eV, or 24% of r²SCAN+rVV10's value."}, {"quantity": "energy of the highest saddle, from the reactants apart", "eV": {"r²SCAN+rVV10": 0.69, "HSE06-D3(BJ)": 0.74, "optB88-vdW": 0.86, "rev-vdW-DF2": 0.82}, "agreement": "The slab's 4 methods with dispersion agree on the sign, and span 0.17 eV, or 25% of r²SCAN+rVV10's value."}, {"quantity": "energy of the path's last minimum, from the reactants apart. It lies near or above the products apart, and no barrier between the two is known", "eV": {"r²SCAN+rVV10": 0.47, "HSE06-D3(BJ)": 0.42, "optB88-vdW": 0.71, "rev-vdW-DF2": 0.66}, "agreement": "The slab's 4 methods with dispersion agree on the sign, and span 0.29 eV, or 62% of r²SCAN+rVV10's value."}, {"quantity": "reaction energy with the by-product in the gas, from the reactants apart", "eV": {"r²SCAN+rVV10": 0.54, "HSE06-D3(BJ)": 0.44, "optB88-vdW": 0.66, "rev-vdW-DF2": 0.42}, "agreement": "The slab's 4 methods with dispersion agree on the sign, and span 0.24 eV, or 44% of r²SCAN+rVV10's value."}], "notes": ["The search met a form of the surface 0.06 eV below the one that it began from, and energies count from the lower. A state that doesn't share that form may be too high by about as much."], "states": [{"state": "the path's start", "is": "a minimum", "energy_eV": 0.2, "lengths_Å": {"H162–O142": 2.07, "H161–Cu86": 2.95, "H161–H162": 0.75, "O143–Cu86": 1.86, "O143–Cu94": 1.85}}, {"state": "the saddle", "is": "a saddle", "energy_eV": 0.69, "lengths_Å": {"H162–O142": 1.28, "H161–Cu86": 1.53, "H161–H162": 1.0, "O143–Cu86": 2.29, "O143–Cu94": 1.86}, "angles_deg": {"H161–H162–O142": 169, "H162–H161–Cu86": 94, "O143–Cu86–H161": 96}, "imaginary_wavenumber_per_cm": 599, "bonded_neighbours_Å": {"Cu86": "H161 1.53, O75 1.89, Cu96 2.47, Cu95 2.52, Cu63 2.83", "Cu94": "O73 1.84, O143 1.86, Cu70 2.77", "O142": "C141 1.26", "O143": "C141 1.29, Cu94 1.86", "H161": "H162 1.00, Cu86 1.53", "H162": "H161 1.00"}, "bader_charges_e": {"Cu86": 0.59, "Cu94": 0.62, "O142": -1.19, "O143": -1.24, "H161": -0.3, "H162": 0.4}, "gap_eV": {"r²SCAN+rVV10": 0.96, "HSE06-D3(BJ)": 2.07}, "dipole_e_Å": -0.05}, {"state": "the path's end", "is": "a minimum", "energy_eV": 0.47, "lengths_Å": {"H162–O142": 1.01, "H161–Cu86": 1.51, "H161–H162": 1.49, "O143–Cu86": 2.79, "O143–Cu94": 1.84}, "bonded_neighbours_Å": {"Cu86": "H161 1.51, O75 1.89, Cu96 2.49, Cu63 2.68", "Cu94": "O73 1.83, O143 1.84", "O142": "H162 1.01, C141 1.31", "O143": "C141 1.25, Cu94 1.84", "H161": "Cu86 1.51, Cu95 1.73", "H162": "O142 1.01"}, "bader_charges_e": {"Cu86": 0.5, "Cu94": 0.63, "O142": -1.19, "O143": -1.25, "H161": -0.32, "H162": 0.58}, "gap_eV": {"r²SCAN+rVV10": 1.02, "HSE06-D3(BJ)": 2.16}, "dipole_e_Å": 0.13, "other_bonds_since_the_reactants": "Cu95–H161 formed"}, {"state": "the surface after the step", "is": "a minimum", "lengths_Å": {"H161–Cu86": 1.57}, "bonded_neighbours_Å": {"Cu86": "H161 1.57, O75 1.87, Cu94 2.36, Cu95 2.66, Cu91 2.71, Cu70 2.72, Cu62 2.77", "Cu94": "H161 1.56, O73 1.87, Cu86 2.36, Cu70 2.68, Cu62 2.77", "H161": "Cu94 1.56, Cu86 1.57"}, "bader_charges_e": {"Cu86": 0.43, "Cu94": 0.45, "H161": -0.27}, "gap_eV": {"r²SCAN+rVV10": 0.92, "HSE06-D3(BJ)": 2.03}, "band_edges_from_the_vacuum_eV": {"r²SCAN+rVV10": {"highest_filled": -4.3, "lowest_empty": -3.38}, "HSE06-D3(BJ)": {"highest_filled": -5.11, "lowest_empty": -3.08}}, "dipole_e_Å": -0.13, "other_bonds_since_the_reactants": "Cu86–Cu94 and Cu94–H161 formed"}, {"state": "the leaving gas", "is": "a molecule of C₂H₄O₂", "lengths_Å": {"H162–O142": 0.97}, "bonded_neighbours_Å": {"O142": "H162 0.97, C141 1.36", "O143": "C141 1.20", "H162": "O142 0.97"}, "bader_charges_e": {"O142": -1.15, "O143": -1.23, "H162": 0.59}, "homo_lumo_gap_eV": {"r²SCAN+rVV10": 6.05, "HSE06-D3(BJ)": 7.22}}], "vibrations_at_its_top": {"method": "r²SCAN+rVV10, harmonic, with imaginary wavenumbers written as negative", "moving_atoms": "C2H5CuO3", "zero_point_energy_less_the_reactants_eV": 0.12, "wavenumbers_per_cm": [3154, 3104, 3028, 1895, 1707, 1482, 1464, 1431, 1428, 1366, 1262, 1121, 1117, 1049, 1023, 960, 710, 593, 509, 472, 417, 325, 270, 234, 200, 182, 163, 145, 123, 105, 99, 62, -607]}, "positions_Å": {"the saddle": "Cu63 -1.55 11.86 11.94; Cu70 -1.56 8.97 11.86; O73 0.02 6.21 12.89; O75 -0.02 11.84 12.97; Cu86 -0.78 11.28 14.60; Cu94 -0.17 7.72 13.91; Cu95 -3.09 10.85 13.68; Cu96 -0.08 13.51 13.78; C140 -0.49 7.54 17.00; C141 -0.66 8.89 16.40; O142 -1.00 9.84 17.15; O143 -0.43 9.08 15.15; H144 0.58 7.39 17.18; H145 -0.81 6.75 16.31; H146 -1.03 7.46 17.94; H161 -1.54 11.64 15.88; H162 -1.22 10.83 16.38", "the surface after the step": "Cu62 1.48 9.05 11.86; Cu70 -1.57 8.95 11.81; O73 0.01 6.15 13.00; O75 0.04 11.91 13.01; Cu86 -0.16 10.20 13.77; Cu91 2.51 10.52 14.19; Cu94 -0.11 7.84 13.77; Cu95 -2.76 10.71 13.60; H161 -0.25 9.01 14.79"}, "notes_on_the_results": {"doubts": ["Another proposed path, which might be lower, came to nothing in DFT. What stays took another site."]}}], "rates": {"about": "Rates are by transition-state theory, from each named method's energies on r²SCAN+rVV10's structures, with a value for each temperature. The spread is the range of the methods' logarithms. rev-vdW-DF2 and optB88-vdW are close kin, so their agreement shows little. Gases are ideal, with their translation, rigid rotation, symmetry number and spin. Calculated vibrations are r²SCAN+rVV10's harmonic ones, of the whole molecule and of the surface's light atoms that it engages. A small imaginary one counts as real, and any under 50 cm⁻¹ is raised to that. Every site is taken to cover 0.2 nm², to match the calculated one, to ignore its neighbours and to trap each molecule that strikes it while it's empty. Desorption follows from that by detailed balance. “At once” marks a constant over kT/h, about 10¹³ s⁻¹, where this theory fails and no spread is given. A reaction's rate is how fast an unreacted site is converted for good, if that were its only reaction. A layer's group that leaves as a molecule counts as lost only once it's in the gas. The rate includes the wait for a molecule, so it can't exceed the collisions, and methods that all reach that limit may still differ on the barrier. Tunnelling, other conformers and a weakly bound molecule's free gliding are left out, so the spread isn't the whole error. These are single steps on an ideal face, and not rates of growth.", "celsius": [150, 250, 350, 450], "gas_pressure_Pa": 10, "log10_collisions_with_a_site_per_second": [5.3, 5.2, 5.2, 5.1], "the_whole_molecule": {"vibrations": "calculated", "entropy_of_adsorption_J_per_mol_K_at_250_C_and_1_bar": -75, "desorption": {"log10_rate_constant_per_second": {"r²SCAN+rVV10": ["at once", "at once", "at once", "at once"], "rev-vdW-DF2": ["at once", "at once", "at once", "at once"], "optB88-vdW": ["at once", "at once", "at once", 13.1], "HSE06-D3(BJ)": ["at once", "at once", "at once", "at once"]}}, "log10_share_of_sites_taken_if_it_did_not_react": {"r²SCAN+rVV10": [-8.2, -8.2, -8.1, -8.1], "rev-vdW-DF2": [-8.3, -8.3, -8.2, -8.2], "optB88-vdW": [-8.0, -8.0, -8.0, -8.0], "HSE06-D3(BJ)": [-8.3, -8.3, -8.2, -8.2], "spread": [0.3, 0.3, 0.2, 0.2]}}, "reactions": [{"equation": "C₂H₃O₂* + H₂ → AcOH + H*", "vibrations": "calculated", "over_its_transition_state_from_the_bound_molecule": {"log10_prefactor_per_second_at_250_C": 10.3, "arrhenius_activation_energy_eV_at_250_C": {"r²SCAN+rVV10": 0.71, "rev-vdW-DF2": 0.82, "optB88-vdW": 0.89, "HSE06-D3(BJ)": 0.75}, "log10_rate_constant_per_second": {"r²SCAN+rVV10": [1.8, 3.4, 4.5, 5.3], "rev-vdW-DF2": [0.5, 2.4, 3.6, 4.5], "optB88-vdW": [-0.3, 1.7, 3.1, 4.1], "HSE06-D3(BJ)": [1.4, 3.1, 4.2, 5.1], "spread": [2.1, 1.7, 1.4, 1.2]}}, "log10_reverse_rate_constant_per_second": {"r²SCAN+rVV10": [11.4, 11.7, 11.9, 12.1], "rev-vdW-DF2": [12.2, 12.3, 12.4, 12.5], "optB88-vdW": [12.4, 12.5, 12.6, 12.6], "HSE06-D3(BJ)": [10.2, 10.8, 11.1, 11.4], "spread": [2.2, 1.7, 1.5, 1.2]}, "desorption_of_its_by_product": "at once", "log10_chance_that_a_colliding_molecule_reacts_before_it_leaves": {"r²SCAN+rVV10": [-11.7, -9.9, -8.8, -7.9], "rev-vdW-DF2": [-13.1, -11.1, -9.8, -8.8], "optB88-vdW": [-13.6, -11.5, -10.1, -9.1], "HSE06-D3(BJ)": [-12.2, -10.4, -9.2, -8.2], "spread": [1.9, 1.6, 1.3, 1.2]}, "log10_rate_per_site_per_second": {"r²SCAN+rVV10": [-6.4, -4.7, -3.6, -2.8], "rev-vdW-DF2": [-7.9, -5.9, -4.6, -3.6], "optB88-vdW": [-8.4, -6.3, -4.9, -3.9], "HSE06-D3(BJ)": [-7.0, -5.2, -4.0, -3.1], "spread": [2.0, 1.6, 1.3, 1.1]}}]}, "run_times": ["r²SCAN+rVV10 relaxation, with the learned potential PET-MAD choosing the steps, 7 runs (154 to 162 atoms): 84 to 423 s each on 16 vCPUs (AMD EPYC, Intel Xeon).", "r²SCAN+rVV10 single point, with a search for lower electronic states, 10 runs (154 to 162 atoms): 148 to 430 s each on 16 vCPUs (AMD EPYC, Intel Xeon).", "r²SCAN+rVV10 relaxation of a molecule in the DFT code, with the learned potential PET-MAD choosing the steps, 2 runs (2 to 8 atoms): 13 to 23 s each on 8 vCPUs (AMD EPYC).", "r²SCAN+rVV10 single point of a molecule in the DFT code, with a search for lower electronic states, 2 runs (2 to 8 atoms): 18 to 22 s each on 8 vCPUs (AMD EPYC).", "search for the step's paths with the learned potential PET-MAD and D3(BJ) (162 atoms): 3,994 s on 32 vCPUs (Intel Xeon).", "r²SCAN+rVV10 search for saddles and their ends in the DFT code, with the learned potential PET-MAD choosing the steps (162 atoms): 2,961 s on 16 vCPUs (AMD EPYC).", "anneals by molecular dynamics, and relaxations with a learned potential, and not DFT (154 atoms): 19 s on one shared H100.", "rev-vdW-DF2 single point of a molecule in the DFT code, with a search for lower electronic states, 2 runs (2 to 8 atoms): 10 to 14 s each on 8 vCPUs (AMD EPYC).", "optB88-vdW single point of a molecule in the DFT code, with a search for lower electronic states, 2 runs (2 to 8 atoms): 10 to 17 s each on 8 vCPUs (AMD EPYC).", "HSE06-D3(BJ) single point of a molecule in the DFT code, with a search for lower electronic states, 2 runs (2 to 8 atoms): 9 to 28 s each on 8 vCPUs (AMD EPYC, Intel Xeon).", "rev-vdW-DF2 single point, with a search for lower electronic states (160 atoms): 122 s on 16 vCPUs (AMD EPYC).", "optB88-vdW single point, with a search for lower electronic states (160 atoms): 131 s on 16 vCPUs (AMD EPYC).", "HSE06-D3(BJ) single point, with a search for lower electronic states (160 atoms): 24 s on one H200.", "rev-vdW-DF2 single points on 4 structures in the DFT code, with a search for lower electronic states (162 atoms): 398 s on 16 vCPUs (AMD EPYC).", "optB88-vdW single points on 4 structures in the DFT code, with a search for lower electronic states (162 atoms): 557 s on 16 vCPUs (AMD EPYC).", "HSE06-D3(BJ) single points on 4 structures in the DFT code, with a search for lower electronic states (162 atoms): 89 s on one H200.", "r²SCAN+rVV10 force constants by finite differences in the DFT code, 7 runs (154 to 162 atoms): 95 to 2,373 s each on 16 vCPUs (AMD EPYC, Intel Xeon).", "r²SCAN+rVV10 force constants by finite differences in the DFT code, 2 runs (2 to 8 atoms): 25 to 280 s each on 8 vCPUs (AMD EPYC, Intel Xeon)."]}